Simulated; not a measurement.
{"formula": "ZrZn2", "space_group": "Fd-3m", "property": "surface energy and work function", "of": {"face": "(1 0 0)", "termination": "half a plane of Zr, with 2 Zn at 0.92 Å beneath it as cut"}, "method": {"name": "r²SCAN on a slab", "program": "our DFT code", "known_error": "In our r²SCAN tests on four faces of Fe and Ni, work functions were 0.25 to 1.0 eV too low, and Fe's mean surface energy matched measurement; other magnets' are untested."}, "notes": ["The slab was started in the crystal's magnetic order, and no other was tried at the face.", "The surface stress is rough: in our test on one face of a metal, it went from 0.8 to 1.9 N/m with the mesh and the thickness.", "The moments are sizes, for each element's outermost atoms, however deep those lie. Each is within a sphere whose radius is about 0.4 of its atom's shortest bond, so a change in that bond at the face changes the value by that alone.", "The cut leaves half of one plane on each side, and a face that ends in a whole plane can have very different values.", "The cut breaks 37.0 Zr–Zn (3.05 Å), 14.8 Zn–Zn (2.60 Å) and 7.4 Zr–Zr (3.18 Å) bonds per nm², for the two new faces together.", "The slab is bare and stoichiometric. A learned potential (PET-OMat) chose its cut and starting positions, from which r²SCAN relaxed it. A reconstruction may have been missed, and no other thickness was tried.", "The remaining notes are on the crystal's structure and ground state.", "r²SCAN can give a metal moments that are too large, or that the real one lacks, and can choose the wrong order."], "values": {"surface_energy_J_per_m2": 1.8, "work_function_eV": 3.64, "tensile_surface_stress_averaged_over_directions_N_per_m": 1.4, "outer_atoms_move_out_from_slab_middle_A": {"Zr": -0.25}, "moment_within_spheres_of_topmost_atoms_μB": {"Zr": 0.63}, "their_moment_within_spheres_in_the_crystal_μB": {"Zr": 0.7}}, "structure": {"origin_choice": 2, "cell": {"a": 7.354}, "sites": [["Zr", "8a", 0.125, 0.125, 0.125], ["Zn", "16d", 0.5, 0.5, 0.5]], "relaxed_in": "r²SCAN", "starting_structure": "a measured one from the Crystallography Open Database", "slab": {"atoms": 36, "thickness_A": 11.0, "surface_cell": {"a": 7.35, "b": 7.35, "gamma": 90.0}}}, "ground_state": {"method": "r²SCAN", "program": "our DFT code", "energy_above_hull_meV_per_atom": 0, "magnetic_order": "ferromagnetic"}, "notes_on_the_results": {"notes": ["Another cut of this face gives 1.83 J/m², as the mean of its two sides.", "Another cut of this face gives 1.82 J/m².", "The remaining notes are on the crystal's structure and ground state.", "Only estimates put some other structures of this formula higher, so one may still be lower. They rest partly on stored DFT results in our DFT code's r²SCAN and VASP's r²SCAN, shifted by a fit to the scale of our DFT code's r²SCAN, and partly on a structure that a learned potential relaxed, and DFT didn't."]}, "run_times": {"this_property": ["The learned potential PET-OMat, first guess at the structure, which DFT may not use (6 atoms): 9 s on 4 vCPUs (Intel Xeon).", "The learned potential PET-OMat, screening and relaxations of candidate slabs, 3 runs (at most 96 atoms): from 38 s (1 face) to 91 s (7 faces) on 16 vCPUs, summing to 2.8 min.", "Our DFT code, r²SCAN relaxation in a fixed cell (18 atoms, 49 k-points, spin-polarised, cell with vacuum, 4 steps): 1.9 min on 4 vCPUs (Intel Xeon Platinum 8175M).", "Our DFT code, r²SCAN relaxation in a fixed cell, 5 runs (spin-polarised, cell with vacuum): from 54 s (36 atoms, 28 k-points, 5 steps) to 3.0 min (48 atoms, 20 k-points, 5 steps) on 16 vCPUs, summing to 7.9 min.", "Our DFT code, r²SCAN single point, 6 runs (spin-polarised): from 56 s (6 atoms, 2,178 k-points) to 3.1 min (12 atoms, 1,200 k-points) on 4 vCPUs, summing to 10 min.", "Our DFT code, r²SCAN single point, 6 runs (spin-polarised): from 67 s (18 atoms, 121 k-points, cell with vacuum) to 3.5 min (48 atoms, 48 k-points, cell with vacuum) on 16 vCPUs, summing to 12 min.", "Together these used 6.9 vCPU-hours.", "These runs were for 6 cuts of its faces together."]}}